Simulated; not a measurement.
{"formula": "C16H12Cl2O2", "space_group": "P-1", "property": "band gap", "method": {"name": "HSE06, without phonons or spin–orbit coupling, but for the values that name the coupling", "program": "dft", "known_error": ""}, "notes": ["HSE06's band edges were sought on its k-mesh, at points where the ground state's bands lie at or near their edges, and where its own levels pointed to a narrower gap. So a place that symmetry doesn't fix is usually taken from those bands, and is only rough.", "Coordinates of k are in the reciprocal axes of the conventional cell."], "structure": {"cell": {"a": 7.096, "b": 9.871, "c": 9.87, "alpha": 85.98, "beta": 73.95, "gamma": 69.32}, "sites": [["C", "2i", 0.0754, 0.254, 0.2356], ["C", "2i", 0.0766, 0.2216, 0.6218], ["C", "2i", 0.0815, 0.2537, 0.0782], ["C", "2i", 0.1019, 0.993, 0.3067], ["C", "2i", 0.1167, 0.9691, 0.6518], ["C", "2i", 0.1406, 0.7413, 0.3409], ["C", "2i", 0.1458, 0.7307, 0.884], ["C", "2i", 0.1705, 0.7087, 0.726], ["C", "2i", 0.1901, 0.3299, 0.9643], ["C", "2i", 0.2036, 0.1029, 0.2721], ["C", "2i", 0.2045, 0.0773, 0.6167], ["C", "2i", 0.2294, 0.8477, 0.305], ["C", "2i", 0.2443, 0.816, 0.9435], ["C", "2i", 0.2584, 0.1676, 0.9599], ["C", "2i", 0.2573, 0.8155, 0.6348], ["C", "2i", 0.3022, 0.6557, 0.9635], ["H", "2i", 0.103, 0.3902, 0.8917], ["H", "2i", 0.1466, 0.3047, 0.5947], ["H", "2i", 0.1448, 0.888, 0.0332], ["H", "2i", 0.2213, 0.1155, 0.883], ["H", "2i", 0.2409, 0.6292, 0.3413], ["H", "2i", 0.2429, 0.6177, 0.0667], ["H", "2i", 0.291, 0.3781, 0.9909], ["H", "2i", 0.3727, 0.0479, 0.5865], ["H", "2i", 0.3601, 0.8531, 0.8708], ["H", "2i", 0.3975, 0.8208, 0.277], ["H", "2i", 0.4058, 0.108, 0.9832], ["H", "2i", 0.4541, 0.5862, 0.9023], ["O", "2i", 0.3888, 0.0722, 0.2613], ["O", "2i", 0.4338, 0.7788, 0.5581], ["Cl", "2i", 0.1641, 0.3827, 0.29], ["Cl", "2i", 0.3212, 0.5298, 0.6593]], "relaxed_in": "r²SCAN+rVV10", "starting_structure": "a measured one from the Crystallography Open Database"}, "values": {"band_gap_eV": 3.89, "gap_type": "indirect", "valence_top_at": "near k = (0.48, 0.33, 0.2)", "conduction_bottom_at": "near k = (0.13, −0.03, 0.4)", "least_direct_gap_eV": 3.96, "least_direct_gap_at": "zone-boundary point k = (0, 0, 0.5)", "band_gap_with_spin_orbit_eV": 3.89}, "ground_state": {"method": "r²SCAN+rVV10", "program": "dft", "energy_above_hull_meV_per_atom": 299, "band_gap_eV": 2.74, "magnetic_order": "none"}, "notes_on_the_results": {"notes": ["Spin–orbit coupling doesn't change the gap in r²SCAN on this structure, and so is taken not to change HSE06's.", "The remaining notes are on the crystal's structure and ground state.", "Its volume ends 6% smaller than in the measured structure from which it began. The calculation leaves out thermal and zero-point expansion."]}, "run_times": {"this_property": ["HSE06 single point with band energies (64 atoms, 18 k-points, bands at 9 k-points): 56 s on 32 vCPUs (Intel Xeon).", "r²SCAN single point, 2 runs (64 atoms): 19 s (80 k-points) and 24 s (18 k-points) on 16 vCPUs.", "r²SCAN single point with band energies, 3 runs (64 atoms, 18 k-points): from 7 s (bands at 15 k-points) to 14 s (bands at 67 k-points) on 16 vCPUs (AMD EPYC), summing to 35 s.", "r²SCAN+SOC single point with band energies (64 atoms, 18 k-points, with a search for the band edges over many further k-points): 49 s on 16 vCPUs (Intel Xeon).", "Together these used 64 vCPU-minutes.", "Of these, the runs added for a study of the band edges with spin–orbit coupling (methods run: r²SCAN, r²SCAN+SOC) used 34 vCPU-minutes.", "A calculation may also rest on runs that weren't added for it."]}}